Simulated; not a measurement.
{"formula": "FeAl2O4", "space_group": "I4_1/amd", "property": "band gap and magnetic moments under pressure", "method": {"name": "r²SCAN+U (U = 2.5 eV on Fe), from cells of slightly less and more volume with the shape and atoms relaxed, at 0 K", "program": "dft", "known_error": "In our tests of r²SCAN on nine mostly stiff crystals without moments, the gap's dE/d ln V was on average 1.0 eV from the measured one and its dE/dP 7 meV per GPa, though a soft crystal's error per GPa can be many times that, and those tests say nothing of a magnet's slopes."}, "notes": ["The remaining notes are on the crystal's structure and ground state.", "In our tests on oxides, the gap in r²SCAN with a U missed measured ones by 0.5 eV on average, and was about as often too wide as too narrow.", "r²SCAN+U can choose the wrong magnetic order, or give one to a crystal that really has none.", "With a U, an order of the d orbitals can distort a crystal far more than it really does."], "caution": "Some of these results are doubtful; see the notes after them.", "structure": {"origin_choice": 2, "cell": {"a": 5.716, "c": 8.294}, "sites": [["Fe", "4a", 0, 0.75, 0.125], ["Al", "8d", 0, 0, 0.5], ["O", "16h", 0, 0.0284, 0.2682]], "relaxed_in": "r²SCAN+U (U = 2.5 eV on Fe)", "starting_structure": "a calculated one from the Materials Project"}, "values": {"gap_slope_with_pressure_meV_per_GPa": null, "gap_slope_with_log_volume_eV": null, "least_direct_gap_slope_with_log_volume_eV": 0.93, "log_moment_slope_with_log_volume": 0.03, "hydrostatic_bulk_modulus_GPa": 206}, "measured": ["The measured bulk modulus is 210.3 GPa, by ultrasonics, on a single crystal (quoted by Reichmann and Jacobsen, American Mineralogist, 2006).", "Crystals usually soften as they warm, so a modulus that is measured at room temperature tends to lie below the true one at 0 K.", "Measured on FeAl2O4 (hercynite spinel): bulk modulus 210.3 GPa (adiabatic).", "Measured on FeAl2O4 (Fd-3m): bulk modulus 211 GPa."], "ground_state": {"method": "r²SCAN+U", "program": "dft", "energy_above_hull_meV_per_atom": 0, "band_gap_eV": 2.8, "magnetic_order": "antiferromagnetic"}, "notes_on_the_results": {"notes": ["With 2% less and more volume (steps of 0.02 in ln V), and the shape and atoms relaxed, in the same magnetic order, the pressure changes by +4.29 and −3.95 GPa, which is a bulk modulus of 206 GPa. Each 1% of volume changes a by 0.36% and c by 0.29%.", "The r²SCAN+U gap changes by +42 meV when squeezed and by −66 meV when stretched. Those make no single slope. The squeezed side alone gives a dE/d ln V of −2.09 eV and the stretched side −3.29, and neither counts as a result.", "The least direct gap changes by −19 meV when squeezed and by +18 meV when stretched, so its dE/d ln V is 0.93 eV and its dE/dP is −4.5 meV per GPa.", "The integral of the spin density's size, which is 0.57 μB per atom, changes by −0.07% when squeezed and by +0.07% when stretched, so d ln m/d ln V is 0.03.", "A slope of under 1 eV in the volume is within the method's error, so even its sign is unsure.", "The remaining notes are on the crystal's structure and ground state.", "The crystal's relaxation began in space group Fd-3m with 14 atoms in the primitive cell, and didn't keep that symmetry.", "The lowest calculated mixture of competing phases rests on the fitted energy of Fe, with which that metal's compounds are usually off by 0.1 eV for each of its atoms, and seldom by over 0.3. Alloys and other metal-rich compounds of Fe are left out in r²SCAN+U, and one of them might lower the mixture."]}, "run_times": {"this_property": ["r²SCAN+U relaxation in a fixed cell, 5 runs (14 atoms, 7×7×7 k-mesh, spin-polarised): from 11 s (1 step) to 21 s (3 steps) on 16 vCPUs (AMD EPYC), summing to 79 s.", "r²SCAN+U single point with band energies, 3 runs (14 atoms, 7×7×7 k-mesh, bands at 38 k-points, spin-polarised): 10 to 12 s each on 16 vCPUs (AMD EPYC), summing to 33 s.", "Together these used 30 vCPU-minutes."]}}